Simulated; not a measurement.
{"formula": "ZnIn2S4", "space_group": "R3m", "property": "one free layer's structure and bands, and the energy to peel it off the crystal", "method": {"name": "r²SCAN+rVV10", "program": "dft", "known_error": "In our tests its exfoliation energies lay within the wide scatter of measurements for three crystals and 35% under the one measurement for a fourth, and of gapless layers only graphene has been compared, whose work function it put 0.3 eV too low."}, "notes": ["The layer is polar, so its work functions are for its lower face and then its upper one, by the heights in its structure.", "The layer's values leave out spin–orbit coupling.", "The layer was relaxed with about 14 Å of vacuum between its images, keeping its symmetry, and wasn't tested for distortions or unstable vibrations. Its cell is converged to about 0.3% by its stress, with any steps made between relaxations in fixed cells.", "The space group and the ground state are the bulk crystal's, as are the sizes of the errors in the later notes, though their warnings about the method hold for the layer too.", "The remaining notes are on the crystal's structure and ground state.", "A real form can lie above another if it is made at high pressure or temperature. DFT can also misrank two forms, as r²SCAN puts rutile above anatase, and hcp Co above bcc."], "caution": "Some of these results are doubtful; see the notes after them.", "values": {"exfoliation_energy_meV_per_Å2": 34.1, "exfoliation_energy_meV_per_atom": 63, "exfoliation_energy_from_a_better_stacking_meV_per_Å2": 34.7, "layer_band_gap_eV": 0.0, "layer_work_function_eV": [4.02, 6.69], "layer_step_in_vacuum_level_eV": 2.66, "layer_magnetic_order": "none", "layer_thickness_between_outermost_nuclei_Å": 9.42, "layer_strain_when_freed_percent": 0.0, "layer_spacing_in_the_crystal_Å": 12.22, "shortest_contact_between_layers_Å": 3.38}, "structure": {"free_layer": {"layer_group_in_its_standard_setting": "p3m1", "cell": {"a": 3.875, "b": 3.875, "gamma": 120.0}, "columns": ["element", "x", "y", "height_Å"], "atoms": [["Zn", 0.3333, 0.6667, 4.432], ["In", 0.0, 0.0, -3.575], ["In", 0.6667, 0.3333, 0.425], ["S", 0.6667, 0.3333, -4.708], ["S", 0.0, 0.0, -1.181], ["S", 0.3333, 0.6667, 1.631], ["S", 0.0, 0.0, 4.708]], "relaxed_in": "r²SCAN+rVV10"}, "bulk_crystal": {"cell": {"a": 3.875, "c": 73.333}, "sites": [["Zn", "3a", 0, 0, 0], ["Zn", "3a", 0, 0, 0.1668], ["In", "3a", 0, 0, 0.2814], ["In", "3a", 0, 0, 0.448], ["In", "3a", 0, 0, 0.5606], ["In", "3a", 0, 0, 0.7272], ["S", "3a", 0, 0, 0.0461], ["S", "3a", 0, 0, 0.1317], ["S", "3a", 0, 0, 0.2129], ["S", "3a", 0, 0, 0.5071], ["S", "3a", 0, 0, 0.5939], ["S", "3a", 0, 0, 0.6737], ["S", "3a", 0, 0, 0.7605], ["S", "3a", 0, 0, 0.9652]], "relaxed_in": "r²SCAN+rVV10", "starting_structure": "a measured one from the Crystallography Open Database"}}, "ground_state": {"method": "r²SCAN+rVV10", "program": "dft", "energy_above_hull_meV_per_atom": 78, "magnetic_order": "none"}, "notes_on_the_results": {"notes": ["By an estimate from runs of rigid layers, the crystal would gain 0.7 meV/Å² by sliding its layers to another stacking.", "The layer's bands touch or nearly do, so in this method any gap is under 0.05 eV.", "The shortest contact between the crystal's layers is Zn–S, which may be partly a chemical bond, unlike those in the van der Waals crystals of our tests.", "The remaining notes are on the crystal's structure and ground state.", "The crystal's relaxation moved far from the starting structure.", "The crystal lies 78 meV per atom above another structure of this formula, one from the Materials Project in space group Fd-3m.", "At its size, the gap in r²SCAN+rVV10 is typically 20 to 40% too narrow, by our tests, and can be under half the real one."]}, "run_times": {"this_property": ["r²SCAN+rVV10 single point, 7 runs: from 8 s (7 atoms, 64 k-points, cell with vacuum) to 28 s (14 atoms, 128 k-points) on 4 vCPUs (AMD EPYC), summing to 1.9 min.", "r²SCAN+rVV10 relaxation in a fixed cell, 4 runs (7 atoms, 64 k-points, cell with vacuum): from 12 s (5 steps) to 17 s (7 steps) on 4 vCPUs (AMD EPYC), summing to 59 s.", "r²SCAN+rVV10 single point, 2 runs (14 atoms, 128 k-points): 13 to 16 s each on 16 vCPUs (AMD EPYC).", "r²SCAN+rVV10 single point, 5 runs: from 13 s (7 atoms, 196 k-points, cell with vacuum) to 29 s (14 atoms, 128 k-points) on 4 vCPUs (AMD EPYC), summing to 1.9 min.", "r²SCAN+rVV10 single point with band energies, 2 runs (7 atoms, 196 k-points, cell with vacuum): 11 s (bands at 121 k-points) and 19 s (bands at 338 k-points) on 16 vCPUs (AMD EPYC).", "r²SCAN+rVV10 single point with band energies (7 atoms, 196 k-points, bands at 28 k-points, cell with vacuum): 22 s on 4 vCPUs (AMD EPYC).", "Together these used 36 vCPU-minutes."]}}